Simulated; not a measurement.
{"formula": "Ga2Sn2S5", "space_group": "Pna2_1", "property": "the band gap as a Kohn–Sham gap plus an explicit derivative discontinuity", "method": {"name": "the GLLB-SC potential, starting from the crystal as relaxed in r²SCAN", "program": "GPAW 26.7.0", "run_in": "GLLB-SC", "in_general": "Kuisma and colleagues' potential (2010) models exact exchange, and jumps when an electron is added. It runs self-consistently on the ground state's structure, in any antiferromagnetic order, without spin–orbit coupling. Against measured gaps (Tran and Blaha's list, 2017), at measured cells, ours err by 0.35 eV without bias for 29 common s–p semiconductors. They average 0.8 eV too high for 19 wide-gap insulators, and 0.9 too low for four copper(I) compounds. GPAW gives the levels and the discontinuity, and our own scripts find the band edges. Any check in JDFTx uses pseudopotentials from an atomic solver of our own, since it can't read GPAW's files."}, "structure": {"cell": {"a": 12.554, "b": 6.328, "c": 10.973}, "sites": [["Ga", "4a", 0.1815, 0.1546, 0], ["Ga", "4a", 0.2307, 0.6471, 0.1663], ["Sn", "4a", 0.0215, 0.4469, 0.5256], ["Sn", "4a", 0.0377, 0.0496, 0.297], ["S", "4a", 0.0059, 0.1438, 0.0588], ["S", "4a", 0.0597, 0.6469, 0.2416], ["S", "4a", 0.1736, 0.9802, 0.8157], ["S", "4a", 0.2131, 0.4904, 0.6424], ["S", "4a", 0.228, 0.4956, 0.9799]], "relaxed_in": "r²SCAN", "starting_structure": "a measured one from the Crystallography Open Database"}, "values": {"band_gap_in_GLLB-SC_in_eV": 2.82, "excess_of_the_least_direct_gap_over_the_band_gap_in_GLLB-SC_in_eV": 0.08}, "notes_on_the_results": {"notes": ["Band gap in GLLB-SC, by GPAW, on the structure that r²SCAN gave: 2.82 eV, indirect, from a point near k = (0, 0.17, 0) to a point near k = (0.42, 0.33, 0.06). At their nearest, the two edges' k-points lie 0.27 Å⁻¹ apart. The least direct gap is 2.89 eV, at a point near k = (0, 0.28, 0). Here k is in the reciprocal axes of the conventional cell.", "The Kohn–Sham levels lie 1.97 eV apart, and the derivative discontinuity raises the empty ones by 0.84 eV.", "Band gap in r²SCAN itself, by our DFT code in the ground state: 1.98 eV, indirect, from a point near k = (0, 0.16, 0) to a point near k = (0.36, 0.32, 0.02)."]}, "run_times": {"this_calculation": ["GPAW, GLLB-SC ground state and band-edge search (36 atoms, 12 k-points): 98 min on 16 vCPUs (Intel Xeon)."]}}